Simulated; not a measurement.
{"formula": "HgCdTeSe", "space_group": "R3m", "property": "point defect", "of": {"defect": "Se on Te's site"}, "method": {"name": "r²SCAN+rVV10 supercell at one k-point, searched from several starting structures in PBEsol, corrected for its size, and set against HSE06's band edges", "program": "VASP 6.6.1, with our DFT code for the band edges and the permittivity, and pydefect 0.10.1 for the correction", "known_error": "This sort of defect wasn't checked systematically, but donors' levels deeper than 0.1 eV were 0.4 eV from measured ones on average, and anion vacancies' 0.6 eV; formation energies were 0.5 eV off for Schottky and Frenkel pairs, nearly all in halides, and a like calculation of neutral oxygen vacancies was 0.8 eV off; those tests had no host whose gap r²SCAN closes."}, "notes": ["An electron that might trap itself beside it wasn't sought. Only the nearest neighbours are listed, so longer bonds may be left out."], "caution": "Some of these results are doubtful; see the notes after them.", "structure": {"cell": {"a": 4.474, "c": 21.856}, "sites": [["Hg", "3a", 0, 0, 0], ["Cd", "3a", 0, 0, 0.4892], ["Te", "3a", 0, 0, 0.6189], ["Se", "3a", 0, 0, 0.122]], "relaxed_in": "r²SCAN+rVV10", "starting_structure": "a calculated one from the Alexandria database"}, "values": {"stable_charges": null, "transition_levels": null, "formation_energy_with_fermi_level_at_valence_band_top_eV": null, "formation_energy_with_fermi_level_in_mid_gap_eV": null}, "ground_state": {"method": "r²SCAN+rVV10", "program": "our DFT code", "energy_above_hull_meV_per_atom": 41, "magnetic_order": "none"}, "notes_on_the_results": {"notes": ["Charges from +2 to −2 were calculated, in a supercell of 48 atoms whose images lie 11.8 Å apart. There, at one mean-value k-point, away from Γ, VASP relaxed 15 defect structures with PBEsol, and then, with r²SCAN+rVV10, the best at each charge that the defect held. A relaxation stops, often at its first step in the second functional, once it is predicted to gain under 4 meV more in the first or 8 meV in the second, and that gain is counted. One that runs out of steps may have up to 50 meV left. The size correction (after Kumagai and Oba) uses a static permittivity of 13.4 to 15.1 by axis, from our DFT code's perturbation theory with r²SCAN. That functional gives this crystal next to no gap, so the permittivity is a rough one, from a coarse k-mesh that avoids the points of high symmetry.", "The band edges are HSE06's, by our DFT code, 0.4 eV apart. Aligned by the mean electrostatic potential, HSE06's valence-band top lies 0.19 eV below r²SCAN+rVV10's, and its conduction-band bottom 0.21 eV above r²SCAN+rVV10's, whose gap is 0.00 eV with the supercell's settings. Since its bands meet or nearly do, r²SCAN+rVV10's edges needn't be the same states as HSE06's, so whatever rests on them is rough. Spin–orbit coupling is left out, and may narrow that gap by up to a few tenths of an eV. Unless it is said below, a deep level stays put while those edges move, so its depth changes by that edge's shift.", "The defect's levels aren't settled, since at a charge of +2 the whole cell rearranged. Started from the same rearrangement, the perfect supercell gains nothing that matters in PBEsol, so the rearrangement is the defect's own, and reaches too far for this cell.", "The study goes on without counting those runs of the defect, so none of the numbers below is settled. That leaves no calculated state at a charge of +2, though one there may be stable. It may lie far lower, so any formation energy below may be far too high, and any charge beyond those that were calculated is a guess. The states that are counted give no level in the gap.", "At a charge of 0, it has 3 Hg at 2.67 Å and 1 Cd at 2.70 Å, where Te had 3 Hg at 2.79 Å and 1 Cd at 2.83 Å.", "Formation energy, not settled: 0.00 eV with the Fermi level in mid-gap (0.00 eV at the valence-band top and 0.00 eV at the conduction-band bottom), under the conditions of growth that favour the defect most, with chemical potentials, counted from the elements at 0 K, of −0.18 eV for Se and 0.00 eV for Te, in equilibrium with solid HgTe from the Materials Project and solid HgSe from the Materials Project. Under the conditions that favour it least, it costs 0.23 eV more. These energies put the crystal 41 meV per atom above its competing phases of other formulas, so it is taken as level with them, which narrows the chemical potentials' range or fixes them.", "At a charge of +2 at least one starting structure didn't settle, or rearranged the whole cell, and is left out.", "These further numbers aren't settled. A state at a charge of +2 isn't counted, since the whole cell rearranged. If it is counted, then by r²SCAN+rVV10's own states, at +2 and 0, the uncounted state at a charge of +2 misses being stable by 2.06 eV.", "The remaining notes are on the crystal's structure and ground state.", "The ground state's bands, in r²SCAN+rVV10, touch or overlap only slightly, and that functional can close a real gap."]}, "run_times": {"this_property": ["Our DFT code, r²SCAN single point, 2 runs (4 atoms): 7 s (108 k-points) and 29 s (1,728 k-points) on 4 vCPUs (AMD EPYC).", "Our DFT code, r²SCAN single point with band energies, 2 runs (4 atoms, 392 k-points): 11 s (bands at 3 k-points) and 26 s (bands at 180 k-points) on 4 vCPUs (AMD EPYC).", "Our DFT code, r²SCAN single point with band energies (4 atoms, 392 k-points, bands at 663 k-points): 16 s on 16 vCPUs (AMD EPYC).", "Our DFT code, HSE06 single point (4 atoms, 108 k-points): 21 s on 16 vCPUs (AMD EPYC).", "Our DFT code, HSE06 single point with band energies (4 atoms, 108 k-points, bands at 3 k-points): 17 s on 16 vCPUs (Intel Xeon 6975P-C).", "Our DFT code, r²SCAN single point with band energies (4 atoms, 196 k-points, bands at 4 k-points): 5 s on 4 vCPUs (Intel Xeon 6975P-C).", "Our DFT code, r²SCAN DFPT permittivity and Born charges with their ground state (4 atoms, 64 k-points): 6.3 min on 4 vCPUs (Intel Xeon Platinum 8124M).", "Our DFT code, r²SCAN DFPT Γ-point phonons with their ground state (4 atoms, 64 k-points): 31 s on one H100 GPU.", "pydefect, finite-size charge corrections, 13 runs: 1 to 3 s each on 4 vCPUs, summing to 31 s.", "Its runs, timed or not, include those on the perfect crystal, and any on an element, but not those behind its hull of competing phases."]}}